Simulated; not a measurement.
{"formula": "MgZnSe2", "space_group": "Pnma", "property": "electronic permittivity and Born charges", "method": {"name": "HSE06 perturbation theory, with the ions held, on the structure from r²SCAN+rVV10", "program": "dft", "known_error": "In our tests of HSE06 on 19 crystals without moments, the electronic permittivity was typically 2% from the measured one, and at worst 35% too low."}, "notes": ["The indices and the reflectance, at normal incidence, hold well below the gap and above the vibrations, and the polarisability is by Clausius and Mossotti's relation. A single permittivity is a mean over directions, and the single index and the reflectance follow from the mean electronic permittivity. The principal indices are listed lowest first, and the birefringence is their spread.", "Tensors have x along a and y in the plane of a and b, and a Born tensor is that of the atom at its site's listed position, with a row for each direction of the field. An element's sites are numbered in the structure's order.", "The structure's stability wasn't tested in HSE06.", "The remaining notes are on the crystal's structure and ground state.", "The gap in r²SCAN+rVV10 is typically 20 to 30% too narrow, by our tests."], "caution": "The crystal's structure or ground state is in some doubt; see the notes after the results.", "structure": {"cell": {"a": 10.282, "b": 4.124, "c": 10.606}, "sites": [["Mg", "4c", 0.0415, 0.25, 0.1271], ["Zn", "4c", 0.116, 0.25, 0.5494], ["Se", "4c", 0.3486, 0.25, 0.535], ["Se", "4c", 0.475, 0.25, 0.1433]], "relaxed_in": "r²SCAN+rVV10", "starting_structure": "a calculated one from the Alexandria database"}, "values": {"electronic_permittivity": 4.35, "refractive_index": 2.09, "principal_refractive_indices": [1.995, 2.127, 2.131], "birefringence": 0.137, "reflectance_below_the_gap": 0.124, "electronic_polarisability_Å3_per_formula_unit": 14.2, "electronic_permittivity_tensor": [[4.53, 0, 0], [0, 4.54, 0], [0, 0, 3.98]], "born_charges_e": [{"site": "Mg", "mean": 1.88, "tensor": [[1.49, 0, -0.02], [0, 1.79, 0], [-0.16, 0, 2.37]]}, {"site": "Zn", "mean": 1.94, "tensor": [[2.49, 0, 0.22], [0, 2.18, 0], [0.21, 0, 1.14]]}, {"site": "Se1", "mean": -1.9, "tensor": [[-2.53, 0, 0.21], [0, -1.78, 0], [0.14, 0, -1.38]]}, {"site": "Se2", "mean": -1.92, "tensor": [[-1.45, 0, 0.03], [0, -2.19, 0], [-0.04, 0, -2.13]]}]}, "ground_state": {"method": "r²SCAN+rVV10", "program": "dft", "energy_above_hull_meV_per_atom": 148, "magnetic_order": "none"}, "notes_on_the_results": {"notes": ["The remaining notes are on the crystal's structure and ground state.", "Another structure of this formula, one from Alexandria in space group Pna2_1, lies 124 meV per atom below the crystal."]}, "run_times": {"this_property": ["HSE06 single point (16 atoms, 12 k-points): 20 s on 16 vCPUs (AMD EPYC).", "HSE06 DFPT permittivity and Born charges with their ground state (16 atoms, 12 k-points, further k-points of its own for the field's response): 3.2 min on 32 vCPUs (AMD EPYC).", "Together these used 1.8 vCPU-hours."]}}